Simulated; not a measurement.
{"formula": "Sr2Rh2Al", "space_group": "C2/c", "property": "relaxed structure and formation energy", "method": {"name": "r²SCAN", "program": "dft", "known_error": "On alloys and other crystals with few anions or none in our tests, it missed measured formation enthalpies by 0.05 eV per atom and volumes by 1.5% on average. Its competing phases and elements may have used any of our builds. Put on one zero, their energies agreed within 0.13 meV per atom in nine of ten, but about one magnetic run in fifty ended in another state."}, "notes": ["A learned potential took the relaxation's first steps, and DFT finished it. No distortion of lower symmetry was looked for, except any that an order of spins or orbitals brings, so the crystal may be unstable against one.", "The hull is built from a list of measured and predicted phases of these elements, in the same method. Most of those were relaxed by a learned potential and then loosely by DFT, which in a few left the potential's cell as it was.", "In our tests the cohesive energies of 22 transition metals missed by 0.4 eV per atom on average, and a compound carries its elements' errors in proportion.", "The states at the Fermi level are averaged over about 0.1 eV.", "The formation energy is relative to fcc Sr (ferromagnetic in r²SCAN, unlike the real metal; the moments lower that metal by about 8 meV per Sr atom), fcc Rh and fcc Al.", "Our list of phases has no other structure of this formula, so none was compared."], "values": {"formation_energy_eV_per_atom": -0.54, "energy_above_hull_meV_per_atom": 51, "cohesive_energy_eV_per_atom": 4.15, "band_gap_eV": 0.0, "states_at_fermi_level_per_eV_per_atom": 0.39, "unenhanced_sommerfeld_coefficient_mJ_per_K2_per_mol_of_atoms": 0.93, "density_g_per_cm3": 5.85, "volume_Å3_per_atom": 23.15, "magnetic_order": "none", "dimensions_of_bonding": 3, "is_polar": false, "nearest_neighbours_Å": {"Rh–Al": 2.49, "Sr–Rh": 3.11}, "neighbours": {"Sr": "6 Rh at 3.11 to 3.22 Å, 4 Al at 3.29 to 3.83 Å and 5 Sr at 3.63 to 3.84 Å", "Rh": "2 Al at 2.49 and 2.50 Å (102° apart), 2 Rh at 2.88 and 3.12 Å and 6 Sr at 3.11 to 3.22 Å", "Al": "4 Rh (2 at 2.49 and 2 at 2.50 Å) and 8 Sr at 3.29 to 3.83 Å"}, "shortest_distances_of_other_pairs_Å": {"Al–Al": 3.89}, "lowest_mixture_of_other_formulas": [{"formula": "Sr5Rh2", "space_group": "C2/c", "share_of_atoms": 0.525, "formation_energy_eV_per_atom": -0.195, "structure_is_from": "Alexandria"}, {"formula": "RhAl", "space_group": "Pm-3m", "share_of_atoms": 0.4, "formation_energy_eV_per_atom": -1.167, "structure_is_from": "the Materials Project"}, {"formula": "SrRh2", "space_group": "Fd-3m", "share_of_atoms": 0.075, "formation_energy_eV_per_atom": -0.278, "structure_is_from": "the Materials Project"}], "energy_above_that_mixture_meV_per_atom": 51}, "structure": {"cell": {"a": 10.358, "b": 6.036, "c": 7.563, "beta": 101.68}, "sites": [["Sr", "8f", 0.1487, 0.1281, 0.1443], ["Rh", "8f", 0.1298, 0.3648, 0.5095], ["Al", "4e", 0, 0.5751, 0.25]], "relaxed_in": "r²SCAN", "before_relaxation": {"source": "a calculated one, made by putting other elements into a structure from the Materials Project or the Crystallography Open Database and relaxing it with the learned potential PET-OMat", "space_group": "C2/c", "cell": {"a": 10.404, "b": 6.083, "c": 7.608, "beta": 101.34}, "sites": [["Sr", "8f", 0.1492, 0.126, 0.1446], ["Rh", "8f", 0.1304, 0.364, 0.5088], ["Al", "4e", 0, 0.5736, 0.25]]}}, "notes_on_the_results": {"notes": ["No lower state came from starting with parallel spins."]}, "run_times": {"relaxation_and_ground_state": ["The learned potential PET-MAD, first guess at the structure, which DFT may not use (10 atoms): 18 s on 4 vCPUs (AMD EPYC).", "r²SCAN single point, 2 runs (10 atoms): 12 s (144 k-points, light settings) and 14 s (48 k-points, spin-polarised) on 4 vCPUs (AMD EPYC).", "r²SCAN single point, 3 runs (10 atoms): from 8 s (144 k-points, spin-polarised, light settings) to 10 s (384 k-points) on 16 vCPUs (AMD EPYC), summing to 27 s.", "r²SCAN relaxation (10 atoms, 192 k-points, 5 steps): 15 s on 16 vCPUs (AMD EPYC).", "r²SCAN single point with band energies (10 atoms, 192 k-points, bands at 283 k-points): 17 s on 16 vCPUs (AMD EPYC).", "Together these used 19 vCPU-minutes."]}}